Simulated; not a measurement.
{"formula": "CaFeSn(PO4)3", "space_group": "R3c", "property": "electronic permittivity and Born charges", "method": {"name": "HSE06 perturbation theory, with the ions held, on the structure from r²SCAN+U (U = 2.5 eV on Fe), in its magnetic order", "program": "dft", "known_error": "In our tests of HSE06 on 15 magnetic insulators, beside four in which it gave no value or didn't finish, the electronic permittivity was typically 6% from the measured one, and no crystal's mean error was much over 10%, except in two compounds of Eu, whose values were 20 and 51% too high."}, "notes": ["The indices and the reflectance, at normal incidence, hold well below the gap and above the vibrations, and the polarisability is by Clausius and Mossotti's relation. A single permittivity is a mean over directions, and the single index and the reflectance follow from the mean electronic permittivity. The principal indices are listed lowest first, and the birefringence is their spread.", "Tensors have x along a and y in the plane of a and b, and a Born tensor is that of the atom at its site's listed position, with a row for each direction of the field. An element's sites are numbered in the structure's order.", "The structure's stability wasn't tested in HSE06.", "The values leave out spin–orbit coupling.", "The remaining notes are on the crystal's structure and ground state.", "In our tests on oxides, the gap in r²SCAN with a U missed measured ones by 0.5 eV on average, and was about as often too wide as too narrow.", "r²SCAN+U can choose the wrong magnetic order, or give one to a crystal that really has none."], "values": {"electronic_permittivity": 2.83, "refractive_index": 1.68, "principal_refractive_indices": [1.679, 1.679, 1.689], "birefringence": 0.01, "reflectance_below_the_gap": 0.065, "electronic_polarisability_Å3_per_formula_unit": 21.4, "electronic_permittivity_tensor": [[2.82, 0, 0], [0, 2.82, 0], [0, 0, 2.85]], "born_charges_e": [{"site": "Ca", "mean": 2.53, "tensor": [[2.28, 0.07, 0], [-0.07, 2.28, 0], [0, 0, 3.04]]}, {"site": "Fe", "mean": 4.03, "tensor": [[4.02, 0.08, 0], [-0.08, 4.02, 0], [0, 0, 4.06]]}, {"site": "Sn", "mean": 4.42, "tensor": [[4.38, -0.05, 0], [0.05, 4.38, 0], [0, 0, 4.49]]}, {"site": "P", "mean": 3.95, "tensor": [[3.95, -0.14, -0.19], [-0.07, 4.23, 0.17], [0.37, 0.41, 3.67]]}, {"site": "O1", "mean": -1.89, "tensor": [[-1.39, 0.56, 0.62], [0.62, -2.15, -1.12], [0.5, -0.98, -2.14]]}, {"site": "O2", "mean": -1.94, "tensor": [[-1.42, 0.7, 0.11], [0.79, -2.87, -0.16], [0.23, -0.34, -1.54]]}, {"site": "O3", "mean": -1.81, "tensor": [[-1.4, -0.42, -0.54], [-0.49, -1.81, -0.83], [-0.48, -0.74, -2.21]]}, {"site": "O4", "mean": -1.97, "tensor": [[-1.38, -0.69, -0.07], [-0.8, -2.89, -0.28], [-0.25, -0.49, -1.64]]}]}, "structure": {"cell": {"a": 8.639, "c": 21.997}, "sites": [["Ca", "6a", 0, 0, -0.0001], ["Fe", "6a", 0, 0, 0.1445], ["Sn", "6a", 0, 0, 0.35], ["P", "18b", 0.0013, 0.2936, 0.246], ["O", "18b", 0.0072, 0.1973, 0.1894], ["O", "18b", 0.0172, 0.184, 0.9134], ["O", "18b", 0.1423, 0.4566, 0.9719], ["O", "18b", 0.1686, 0.4789, 0.2472]], "relaxed_in": "r²SCAN+U (U = 2.5 eV on Fe)", "starting_structure": "a calculated one from the Materials Project"}, "ground_state": {"method": "r²SCAN+U", "program": "dft", "energy_above_hull_meV_per_atom": 0, "magnetic_order": "antiferromagnetic"}, "run_times": {"this_property": ["HSE06 single point (36 atoms, 2×2×2 k-mesh, spin-polarised): 47 s on 16 vCPUs (AMD EPYC).", "HSE06 DFPT permittivity and Born charges with their ground state (36 atoms, 2×2×2 k-mesh, spin-polarised): 13 min on 32 vCPUs (AMD EPYC).", "Together these used 7.0 vCPU-hours."]}}